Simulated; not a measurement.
{"formula": "RbAgAc2F8", "space_group": "Pmmm", "property": "electric field gradients and quadrupole couplings", "method": {"name": "r²SCAN", "program": "dft", "known_error": "In our tests on 74 crystals, 83 quadrupole couplings of various elements lay typically 10% from the measured ones, and within 25% four times in five, though small ones can be far off."}, "notes": ["The gradients are for atoms at rest. Vzz is the tensor's principal value of largest size. A coupling is the size of eQVzz/h, for the isotope's tabulated quadrupole moment Q (Stone, IAEA, INDC(NDS)-0833, 2021). A site's number counts its element's sites in the structure's order.", "We haven't compared a gradient at Ac with measurement, so the known error doesn't cover it.", "The values leave out spin–orbit coupling.", "The remaining notes are on the crystal's structure and ground state.", "r²SCAN puts Cu's and Ag's filled d levels too high, so such a compound's gap is typically 1 to 2 eV too narrow, and can close.", "With spin–orbit coupling a gap in r²SCAN is usually too narrow, so it needn't be nearer the real one than the gap without."], "values": {"sites": {"Rb": {"Vzz_1e21_V_per_m2": -2.16, "asymmetry": 0.23, "Vzz_axis": "along b", "isotope": "87Rb", "quadrupole_coupling_size_MHz": 6.96, "highest_NQR_line_MHz": 3.51}, "Ag": {"Vzz_1e21_V_per_m2": -1.98, "asymmetry": 0.35}, "Ac": {"Vzz_1e21_V_per_m2": 13.5, "asymmetry": 0.12}, "F1": {"Vzz_1e21_V_per_m2": 1.97, "asymmetry": 0.15}, "F2": {"Vzz_1e21_V_per_m2": 0.77, "asymmetry": 0.67}, "F3": {"Vzz_1e21_V_per_m2": -1.81, "asymmetry": 0.2}}}, "structure": {"cell": {"a": 4.234, "b": 6.137, "c": 8.428}, "sites": [["Rb", "1a", 0, 0, 0], ["Ag", "1c", 0, 0, 0.5], ["Ac", "2t", 0.5, 0.5, 0.2553], ["F", "2o", 0.5, 0.2851, 0], ["F", "2p", 0.5, 0.2673, 0.5], ["F", "4u", 0, 0.2766, 0.2635]], "relaxed_in": "r²SCAN", "starting_structure": "a calculated one from the Alexandria database"}, "ground_state": {"method": "r²SCAN", "program": "dft", "energy_above_hull_meV_per_atom": 67, "magnetic_order": "none"}, "notes_on_the_results": {"notes": ["The remaining notes are on the crystal's structure and ground state.", "The crystal's relaxation began in space group P2/m with 12 atoms in the primitive cell, and ended within 0.03 Å of the higher symmetry of space group Pmmm."]}, "run_times": {"this_property": ["r²SCAN single point with electric field gradients (12 atoms, 192 k-points): 22 s on 4 vCPUs (Intel Xeon)."]}}